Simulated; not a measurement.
{"formula": "MnPd2Te6", "space_group": "C2/m", "property": "magnetic ground state among collinear orders", "method": {"name": "r²SCAN+rVV10", "program": "dft", "known_error": "On metals of V to Ni other than oxides and halides in our tests, it told rightly whether a magnet has a net moment or is an antiferromagnet in 82 of 96, made strong magnets' net moments 14% too large on average, and gave moments to 13 of 22 that have no magnetic order. Its competing phases and elements may have used any of our builds. Put on one zero, their energies agreed within 0.13 meV per atom in nine of ten, but about one magnetic run in fifty ended in another state."}, "notes": ["The moments are spins alone, and a site's is that within a sphere whose radius is about 0.4 of its atom's shortest bond.", "A label such as Te1 counts that element's sites, in the structure's order.", "The values with spin–orbit coupling rest on a further run, with no atom moved and the spins started along c. All the others leave it out.", "The polarisation is averaged over about 0.1 eV.", "Moments that are too large can reverse the polarisation's sign, as they do in iron.", "In our tests, without rVV10, r²SCAN made most magnetic metals' net moments too large, a few by over half. A weak moment can be several times too large, and even a large one may not be real."], "caution": "Some of these results are doubtful; see the notes after them.", "values": {"magnetic_order": "ferromagnetic", "kind_of_order_is_decided_in_this_method": false, "net_moment_μB_per_formula_unit": 3.42, "magnetisation_T": 0.17, "site_moments_μB": {"Mn": 3.66, "Pd": 0.03, "Te1": -0.07, "Te2": -0.12}, "spin_polarisation_at_fermi_level_percent": 44, "with_spin_orbit": {"sizes_of_spin_moments_μB": {"Mn": 3.67}, "net_spin_moment_μB_per_formula_unit": 3.44}, "without_it_on_the_same_k_points": {"sizes_of_spin_moments_μB": {"Mn": 3.66}, "net_spin_moment_μB_per_formula_unit": 3.36}, "list_of_orders": [{"order": "parallel spins", "energy_meV_per_magnetic_atom": 0}, {"order": "spins opposed in none of the Mn–Mn pairs at 3.97 Å, all at 6.34 Å and all at 10.32 Å", "energy_meV_per_magnetic_atom": 6.2}, {"order": "spins opposed in none of the Mn–Mn pairs at 3.97 Å, none at 6.34 Å and all at 10.32 Å", "energy_meV_per_magnetic_atom": 8.3}, {"order": "spins opposed in none of the Mn–Mn pairs at 3.97 Å, all at 6.34 Å and none at 10.32 Å", "energy_meV_per_magnetic_atom": 9.8}, {"order": "spins opposed in all of the Mn–Mn pairs at 3.97 Å, half at 6.34 Å and half at 10.32 Å", "energy_meV_per_magnetic_atom": 41}]}, "structure": {"cell": {"a": 12.014, "b": 3.979, "c": 11.079, "beta": 115}, "sites": [["Mn", "2a", 0, 0, 0], ["Pd", "4i", 0.3344, 0, 0.6681], ["Te", "4i", 0.0015, 0, 0.7567], ["Te", "4i", 0.3302, 0, 0.9093], ["Te", "4i", 0.3306, 0, 0.4252]], "relaxed_in": "r²SCAN+rVV10", "starting_structure": "a calculated one from the Alexandria database"}, "ground_state": {"method": "r²SCAN+rVV10", "program": "dft", "energy_above_hull_meV_per_atom": 55}, "notes_on_the_results": {"notes": ["By their coarse meshes of k-points, the list's energies can be several meV off.", "In a separate calculation of its elastic constants at 0 K, a strain lowered the structure's energy, so it came out mechanically unstable. These values are for it undistorted.", "The magnetic order is undecided, since the lowest states are too close to rank with confidence. One of them has opposed spins and no net moment, and the values are for another.", "This is the lowest state found from ten collinear starts. The list's distances and energies, per Mn, are from rougher runs with fewer k-points, on the structure relaxed from parallel spins. With the two compared states relaxed and with the full k-points, the best other state lies 1.0 meV per Mn higher. The list leaves out further states, from +10.0 up."]}}